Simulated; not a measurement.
{"formula": "Nb8V", "space_group": "I4/mmm", "property": "magnetic moments under pressure", "method": {"name": "r²SCAN, from cells of slightly less and more volume with the shape and atoms relaxed, at 0 K", "program": "dft", "known_error": "In our tests of r²SCAN on three strongly magnetic metals, the net moment's fall with pressure was within 12% of the measured one in two of them, but three times too small in YFe₂, and in 29 crystals whose d ln m/d ln V was 1 or more, another meta-GGA found no magnetic order in half, and typically differed by a factor of two in the rest."}, "notes": ["The remaining notes are on the crystal's structure and ground state.", "r²SCAN can give a metal moments that are too large, or that the real one lacks, and can choose the wrong order."], "caution": "The crystal's structure or ground state is in some doubt; see the notes after the results.", "values": {"log_moment_slope_with_log_volume": 3.51, "hydrostatic_bulk_modulus_GPa": 166}, "structure": {"cell": {"a": 9.827, "c": 3.287}, "sites": [["Nb", "8h", 0.3365, 0.3365, 0], ["Nb", "8i", 0.33, 0, 0], ["V", "2a", 0, 0, 0]], "relaxed_in": "r²SCAN", "starting_structure": "a calculated one from the Alexandria database"}, "ground_state": {"method": "r²SCAN", "program": "dft", "energy_above_hull_meV_per_atom": 24, "magnetic_order": "antiferromagnetic"}, "notes_on_the_results": {"notes": ["With 2% less and more volume (steps of 0.02 in ln V), and the shape and atoms relaxed, in the same magnetic order, the pressure changes by +3.45 and −3.21 GPa, which is a bulk modulus of 166 GPa. Each 1% of volume changes a by 0.32% and c by 0.36%.", "The integral of the spin density's size, which is 0.31 μB per atom, changes by −7.16% when squeezed and by +6.88% when stretched, so d ln m/d ln V is 3.51.", "The remaining notes are on the crystal's structure and ground state.", "A non-collinear magnetic order, of which none was calculated, is likely to be lower."]}, "run_times": {"this_property": ["r²SCAN relaxation in a fixed cell, 7 runs (36 atoms, 144 k-points, spin-polarised): from 2.3 min (4 steps) to 3.8 min (3 steps) on 16 vCPUs, summing to 20 min."]}}